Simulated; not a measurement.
{"formula": "LiSr2LaTe4", "space_group": "P2/m", "property": "orbital make-up of the electronic states", "method": {"name": "r²SCAN+rVV10, with Löwdin's projections of the states", "program": "our DFT code", "known_error": "In our tests on 61 crystals, our DFT code and VASP agreed within 0.05 eV on a centre and 1 point on a share nine times in ten, but another choice of orbitals often changes a share by 10 to 60% of itself, and typically moves a centre by 0.1 eV, or by 0.3 for an early metal's d and 0.7 for a metal's p."}, "notes": ["Our DFT code projects the states on free atoms' orbitals, made orthogonal by Löwdin's method, and our own script averages over energy, so counts and shares are approximate.", "A shell's centre is the mean energy of the middle 80% of its filled states, over all its element's atoms, and its marks are the means around their 10% and 90% points. Its count includes its share of the bonds, so a formally empty shell has one too.", "Energies are from the valence-band top, and states are counted down to −12 eV, or −17 for La 5d, Te 5s and Te 5p. A shell may have gaps between its marks, so its centre is a mean and needn't be a level. Weight in a distant band can pull a mark far out, and the centre too.", "The shares of the highest filled and the lowest empty state are means over any states that are degenerate with them. Those within 0.3 eV can differ, since a flatter band nearby can outweigh that state.", "The rest of the states lies in shells that aren't named, such as most elements' outer s, or in no orbital, as between the atoms. Most metals' empty p shells aren't projected on, so their neighbours' counts and shares take in part of that weight.", "The empty d shell of Sr is projected on for the shares, and not for the counts.", "The d shells of Sr and La are wide enough to take in part of the neighbours' states, so their weight in the filled states can be too high.", "The f shell of La is empty in the free atom, so its count is mixed in from other states, and its weight in the filled states depends much on the projection.", "These states are calculated without spin–orbit coupling, which would split Te 5p.", "The remaining notes are on the crystal's structure and ground state.", "The gap in r²SCAN+rVV10 is typically 20 to 30% too narrow, by our tests.", "With spin–orbit coupling a gap in r²SCAN+rVV10 is usually too narrow, so it needn't be nearer the real one than the gap without."], "structure": {"cell": {"a": 7.91, "b": 4.638, "c": 7.97, "beta": 109.07}, "sites": [["Li", "1a", 0, 0, 0], ["Sr", "1f", 0, 0.5, 0.5], ["Sr", "1g", 0.5, 0, 0.5], ["La", "1e", 0.5, 0.5, 0], ["Te", "2m", 0.2485, 0, 0.7626], ["Te", "2n", 0.2445, 0.5, 0.2368]], "relaxed_in": "r²SCAN+rVV10", "starting_structure": "a calculated one from the Alexandria database"}, "values": {"filled_shells": {"La 5d": {"electrons_per_atom": 1.8, "centre_eV": null, "lower_mark_eV": null, "upper_mark_eV": -1.0}, "La 4f": {"electrons_per_atom": 0.2, "centre_eV": -1.02, "lower_mark_eV": -3.1, "upper_mark_eV": -0.3}, "Te 5s": {"electrons_per_atom": 1.8, "centre_eV": -9.87, "lower_mark_eV": -10.3, "upper_mark_eV": -9.5}, "Te 5p": {"electrons_per_atom": 5.1, "centre_eV": -1.46, "lower_mark_eV": -2.5, "upper_mark_eV": -0.5}}, "shares_within_0.3_eV_of_the_valence_band_top_percent": {"Te 5p": 90, "Sr 4d": 4, "La 5d": 2, "La 4f": 2, "the rest": 2}, "shares_within_0.3_eV_of_the_conduction_band_bottom_percent": {"La 5d": 59, "Sr 4d": 31, "Te 5p": 3, "La 4f": 2, "the rest": 4}, "shares_of_the_highest_filled_state_percent": {"Te 5p": 94, "La 4f": 4, "the rest": 2}, "shares_of_the_lowest_empty_state_percent": {"La 5d": 59, "Sr 4d": 37, "Te 5p": 1, "the rest": 3}}, "ground_state": {"method": "r²SCAN+rVV10", "program": "our DFT code", "energy_above_hull_meV_per_atom": 47, "magnetic_order": "none"}, "notes_on_the_results": {"notes": ["Part of La 5d lies far down, among the s bands, which pull its lower mark down to −8.6 eV, and can pull its centre too, which comes out at −2.44 eV, so neither is given as a value."]}, "run_times": {"this_property": ["Our DFT code, r²SCAN+rVV10 single point with density of states, 2 runs (8 atoms, 96 k-points, 768-point k-mesh for the density of states): 18 to 33 s each on 16 vCPUs.", "Of these, the runs added for the analysis of the shells (methods run: r²SCAN+rVV10) used 8.8 vCPU-minutes.", "Of these, the runs added for the analysis of the band edges (methods run: r²SCAN+rVV10) used 4.8 vCPU-minutes.", "A calculation may also rest on runs that weren't added for it."]}}